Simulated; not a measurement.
{"formula": "Rh2CoSn", "space_group": "I4/mmm", "property": "electric field gradients and quadrupole couplings", "method": {"name": "r²SCAN", "program": "dft", "known_error": "In our tests on 74 crystals, none a known magnet or with a U, 83 quadrupole couplings lay typically 10% from the measured ones, but small ones can be far off, and in four salts with nearly degenerate d orbitals Fe's Mössbauer splittings were mostly 1.6 to 3 times too large."}, "notes": ["The gradients are for atoms at rest. Vzz is the tensor's principal value of largest size. A coupling is the size of eQVzz/h, for the isotope's tabulated quadrupole moment Q (Stone, IAEA, INDC(NDS)-0833, 2021).", "Spin–orbit coupling is left out, which can move the gradients at and beside Sn. In our tests it moved some heavy elements' by next to nothing, and Bi's in Bi₂Se₃ by over half.", "The gradients are those of the magnetic state, whose order, uneven filling of the orbitals or slight distortion can give a site a gradient or an asymmetry that the structure's symmetry forbids. Where it makes a site's atoms differ, the largest is given. An NQR line leaves out the hyperfine field of that order, which would split it.", "The remaining notes are on the crystal's structure and ground state.", "r²SCAN puts the magnetic metals Cr, Fe and Co too low in energy beside many of their compounds, so one that has been made can seem unstable, most of all where that element is among its competing phases.", "r²SCAN can give a metal moments that are too large, or that the real one lacks, and can choose the wrong order."], "caution": "Some of these results are doubtful; see the notes after them.", "values": {"sites": {"Rh": {"Vzz_1e21_V_per_m2": 2.0, "asymmetry": 0.0}, "Co": {"Vzz_1e21_V_per_m2": -0.96, "asymmetry": 0.0, "Vzz_axis": "along c", "isotope": "59Co", "quadrupole_coupling_size_MHz": 9.77, "highest_NQR_line_MHz": 2.09}, "Sn": {"Vzz_1e21_V_per_m2": -1.62, "asymmetry": 0.0}}}, "structure": {"cell": {"a": 4.29, "c": 6.389}, "sites": [["Rh", "4d", 0, 0.5, 0.25], ["Co", "2a", 0, 0, 0], ["Sn", "2b", 0, 0, 0.5]], "relaxed_in": "r²SCAN", "starting_structure": "a calculated one from the Materials Project"}, "ground_state": {"method": "r²SCAN", "program": "dft", "energy_above_hull_meV_per_atom": 15, "magnetic_order": "ferromagnetic"}, "notes_on_the_results": {"notes": ["By Löwdin's projections, Co's d orbitals hold 7.62 electrons, and dxy + dx²−y² − (dxz + dyz)/2 − dz² is −0.02, with z along the axis of Vzz. These counts move charge from anions to cations, so they compare only between sites with like neighbours, and to about 0.03 electron. A positive imbalance makes Vzz more positive, but uneven p orbitals, which aren't counted, often outweigh it.", "At Rh and Sn, a coarser mesh of k-points may change the gradient by up to a quarter, or by 0.04 × 10²¹ V/m² where it is small."]}, "run_times": {"this_property": ["r²SCAN single point with electric field gradients, 2 runs (4 atoms, spin-polarised): 32 s (19×19×19 k-mesh) and 62 s (26×26×26 k-mesh) on 16 vCPUs (AMD EPYC).", "r²SCAN single point (4 atoms, 3,888 k-points, spin-polarised): 94 s on 4 vCPUs (Intel Xeon).", "Together these used 31 vCPU-minutes."]}}